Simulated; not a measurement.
{"formula": "GaAlAs2", "space_group": "P-4m2", "property": "a dopant's or impurity's charge states, levels and formation energy", "of": {"defect": "interstitial Ta"}, "series": ["Guests between the atoms in GaAlAs2 (P-4m2)", "Ta between the atoms in different crystals"], "results": {"r²SCAN": {"method": {"name": "r²SCAN supercell at one k-point, searched from several starting structures in PBEsol, corrected for its size, and set against HSE06's band edges, with the energies of the states that are stable or nearly so from a larger supercell of 96 atoms at four k-points", "program": "VASP 6.6.1 for the supercells and the alignment of the band edges, and our DFT code for the host's permittivities, gap in HSE06 and competing phases, with our own scripts for the search, the relaxations and the size correction", "known_error": "As it's run here, against 10 measured levels of interstitials (all in Si or Ge), this method was 0.08 eV off on average, or 7% of the gap (18% at worst), where guessing mid-gap is 27% off. Any that it didn't find in the gap (2) count as at its edge. That passed our mark. As it's run here, against 33 measured levels of 4d and 5d metals on a site (21 in Si or Ge), this method was 0.18 eV off on average, or 14% of the gap (35% at worst), and mostly too high, where guessing mid-gap is 26% off. Any that it didn't find in the gap (5) count as at its edge. That passed our mark. The tests of the method as it's run here weren't blind: the calculation, and our rules for which values count, were refined after results on those cases had been seen, though nothing was fitted to them. Formation energies were checked only for 8 interstitial 3d metals in Si, and were 0.43 eV (16%) from measured ones on average, and mostly too low.", "formation_energies": "They are VASP's, all lowered by 0.03 eV, which is our DFT code's difference from it on single points at a charge of +1, each with its own elements. That is because VASP's PAW files here are lighter."}, "values": {"host_band_gap_in_HSE06_eV": 1.85, "stable_charges": [2, 1, 0, -1], "transition_levels": [{"charges": "+2/+1", "above_valence_band_eV": 0.85, "below_conduction_band_eV": 0.99}, {"charges": "+1/0", "above_valence_band_eV": 1.27, "below_conduction_band_eV": 0.58}, {"charges": "0/-1", "above_valence_band_eV": 1.81, "below_conduction_band_eV": 0.04}], "formation_energy_with_fermi_level_at_valence_band_top_eV": {"+5": 3.12, "+4": 2.91, "+3": 2.57, "+2": 2.44, "+1": 3.29, "0": 4.56, "-1": 6.37}, "formation_energy_with_fermi_level_in_mid_gap_eV": 4.21, "growth_for_these_energies": {"favours_the_defect": "most", "chemical_potentials_from_elements_at_0_K_eV": {"Ta": -0.51}, "in_equilibrium_with": ["solid Ta₃Ga₂ from the Materials Project", "solid GaAs from the Materials Project", "solid TaAs from the Materials Project"]}, "unpaired_electrons": {"+2": 3, "+1": 2, "0": 1, "-1": 0}, "capture_of_a_carrier": {"check_of_the_relaxation_energy": {"method": "r²SCAN in VASP, on its own structures, corrected for each cell's size", "in_the_first_supercell_at_one_k_point_eV": 0.16, "in_96_atoms_with_four_k_points_eV": 0.2}, "charge_before": 2, "captures": "electron", "zero_phonon_line_eV": 0.99, "relaxation_energy_eV": 0.16, "mean_phonon_energy_meV": 26, "huang_rhys_factor": 6.0, "classical_barrier_to_nonradiative_capture_eV": 1.12, "emission_peak_if_radiative_eV": 0.84, "emission_width_at_300_K_eV": 0.22}}, "bader_charges": {"method": "Bader's partition of r²SCAN's density in our DFT code, on VASP's structures and spins, in units of e. They are usually much smaller than formal charges.", "by_the_cell's_charge": {"+2": {"guest": 0.92, "nearest_neighbours": [{"element": "Ga", "count": 2, "mean_charge": 0.65, "in_the_perfect_crystal": 0.79}, {"element": "Al", "count": 2, "mean_charge": 2.09, "in_the_perfect_crystal": 2.11}, {"element": "As", "count": 6, "mean_charge": -1.41, "in_the_perfect_crystal": -1.45}]}, "+1": {"guest": 0.82, "nearest_neighbours": [{"element": "Ga", "count": 2, "mean_charge": 0.59, "in_the_perfect_crystal": 0.79}, {"element": "Al", "count": 2, "mean_charge": 2.1, "in_the_perfect_crystal": 2.11}, {"element": "As", "count": 6, "mean_charge": -1.45, "in_the_perfect_crystal": -1.45}]}, "0": {"guest": 0.73, "nearest_neighbours": [{"element": "Ga", "count": 2, "mean_charge": 0.54, "in_the_perfect_crystal": 0.79}, {"element": "Al", "count": 2, "mean_charge": 2.11, "in_the_perfect_crystal": 2.11}, {"element": "As", "count": 6, "mean_charge": -1.49, "in_the_perfect_crystal": -1.45}]}, "−1": {"guest": 0.43, "nearest_neighbours": [{"element": "Ga", "count": 2, "mean_charge": 0.51, "in_the_perfect_crystal": 0.79}, {"element": "Al", "count": 2, "mean_charge": 2.11, "in_the_perfect_crystal": 2.11}, {"element": "As", "count": 6, "mean_charge": -1.5, "in_the_perfect_crystal": -1.45}]}}}, "second_code": {"method": "Our DFT code repeated the stable states in r²SCAN as single points on VASP's structures and spins, with its own PAW files and its own energies of the elements. It then searched each for a lower electronic state, with the spin free and the atoms held. The structures, the band edges, any change in a larger supercell and any hydrogen-like estimate are taken from the first calculation, so those aren't checked.", "levels_above_valence_band": {"(+2/+1)": {"VASP_eV": 0.85, "dft_eV": 0.87, "difference_as_percent_of_the_gap": 0.8}, "(+1/0)": {"VASP_eV": 1.27, "dft_eV": 1.27, "difference_as_percent_of_the_gap": 0.3}, "(0/−1)": {"VASP_eV": 1.81, "dft_eV": 1.82, "difference_as_percent_of_the_gap": 0.3}}, "formation_energy_from_the_elements_in_mid_gap": {"VASP_eV": 3.73, "dft_eV": 3.71, "difference_as_percent": -0.7}, "search_by_charge": {"+2": "It found no state more than 0.05 eV lower.", "+1": "It found no state more than 0.05 eV lower.", "0": "It found no state more than 0.05 eV lower.", "−1": "It found no state more than 0.05 eV lower."}}, "g0w0": {"method": "Our DFT code ran G₀W₀ from r²SCAN, without spin–orbit coupling, on the host's own cell, with a k-mesh of 4×4×3, and on the defect's closed shells, with the supercell's 48 sites and one k-point. A closed shell's quasiparticle gives the level with the atoms held, and our own code corrects that for the cell's size, taking its charge as a point. VASP's energy of the relaxation that follows is added where an electron leaves, and subtracted where one arrives. A level that takes several electrons at once is the mean of its steps. These levels weren't converged in the cell's size or checked against measurements, and a d or f level can depend strongly on the functional from which G₀W₀ starts.", "host's_gap_eV": 2.04, "levels": {"(0/−1)": {"r²SCAN's_level_as_percent_of_HSE06's_gap": 98, "G₀W₀'s_level_above_its_valence_band_eV": 1.92, "as_percent_of_its_gap": 94, "steps": [{"from_charge": -1, "to_charge": 0, "G₀W₀'s_level_with_the_atoms_held_eV": 1.82, "r²SCAN's_relaxation_energy_eV": 0.11, "change_in_a_larger_supercell_eV": -0.02}]}}}}, "HSE06": {"method": {"name": "HSE06 supercell at one k-point, with the atoms relaxed from where r²SCAN left them after a search in PBEsol, and corrected for its size, with r²SCAN's changes of energy in a larger supercell of 96 atoms at four k-points", "program": "Our DFT code, after the semilocal runs in VASP 6.6.1, with our own scripts for the search, the relaxations and the size correction", "known_error": "As it's run here, against 9 measured levels of interstitials (all in Si or Ge), this method was 0.13 eV off on average, or 12% of the gap (28% at worst), where guessing mid-gap is 26% off. Any that it didn't find in the gap (2) count as at its edge. That missed our pass mark, since it lacked over a fifth of the levels. It gave no value for 1 more. As it's run here, against 33 measured levels of 4d and 5d metals on a site (21 in Si or Ge), this method was 0.12 eV off on average, or 10% of the gap (32% at worst), and mostly too high, where guessing mid-gap is 26% off. Any that it didn't find in the gap (6) count as at its edge. That passed our mark. The tests of the method as it's run here weren't blind: the calculation, and our rules for which values count, were refined after results on those cases had been seen, though nothing was fitted to them."}, "values": {"host_band_gap_eV": 1.85, "stable_charges": [2, 1, 0], "transition_levels": [{"charges": "+2/+1", "above_valence_band_eV": 0.91, "below_conduction_band_eV": 0.94}, {"charges": "+1/0", "above_valence_band_eV": 1.33, "below_conduction_band_eV": 0.52}], "capture_of_a_carrier": {"check_of_the_relaxation_energy": {"method": "r²SCAN in VASP, on its own structures, corrected for each cell's size", "in_the_first_supercell_at_one_k_point_eV": 0.16, "in_96_atoms_with_four_k_points_eV": 0.2}, "charge_before": 2, "captures": "electron", "zero_phonon_line_eV": 0.94, "relaxation_energy_eV": 0.18, "mean_phonon_energy_meV": 25, "huang_rhys_factor": 7.0, "classical_barrier_to_nonradiative_capture_eV": 0.82, "emission_peak_if_radiative_eV": 0.76, "emission_width_at_300_K_eV": 0.23}}}, "DD-RSH-CAM": {"method": {"name": "DD-RSH-CAM supercell at one k-point, with the atoms relaxed from where r²SCAN left them after a search in PBEsol, and corrected for its size, with r²SCAN's changes of energy in a larger supercell of 96 atoms at four k-points", "program": "Our DFT code, after the semilocal runs in VASP 6.6.1, with our own scripts for the search, the relaxations and the size correction", "known_error": "As it's run here, against 9 measured levels of interstitials (all in Si or Ge), this method was 0.23 eV off on average, or 20% of the gap (54% at worst), and mostly too high, where guessing mid-gap is 26% off. Any that it didn't find in the gap (2) count as at its edge. That missed our pass mark, since it lacked over a fifth of the levels. It gave no value for 1 more. As it's run here, against 31 measured levels of 4d and 5d metals on a site (21 in Si or Ge), this method was 0.17 eV off on average, or 13% of the gap (32% at worst), and mostly too high, where guessing mid-gap is 25% off. Any that it didn't find in the gap (6) count as at its edge. That passed our mark. It gave no value for 2 more. The tests of the method as it's run here weren't blind: the calculation, and our rules for which values count, were refined after results on those cases had been seen, though nothing was fitted to them."}, "values": {"host_band_gap_eV": 2.01, "stable_charges": [2, 1, 0, -1], "transition_levels": [{"charges": "+2/+1", "above_valence_band_eV": 0.97, "below_conduction_band_eV": 1.04}, {"charges": "+1/0", "above_valence_band_eV": 1.39, "below_conduction_band_eV": 0.62}, {"charges": "0/-1", "above_valence_band_eV": 1.89, "below_conduction_band_eV": 0.12}]}}}, "formation_energy_from_the_elements_in_mid_gap": {"about": "The guest comes from its element at 0 K, and any atom that it replaces returns to its own, so no compound limits their chemical potentials. The Fermi level is in the middle of HSE06's gap, and each method has its own lowest charge there. The elements have r²SCAN's structures and magnetic orders in each method, but for weak moments and moves worth under 0.05 eV, and any change that r²SCAN found in a larger supercell is added in each. Unless it's noted otherwise, the r²SCAN and rev-vdW-DF2 values are VASP's, shifted by our DFT code's difference from it on single points in r²SCAN. The HSE06 value comes from the same code and supercells as its levels, with no dispersion forces. The rev-vdW-DF2 value comes from single points in VASP on r²SCAN's structures and spins, at each charge within 0.5 eV of the lowest in r²SCAN. HSE06's and rev-vdW-DF2's formation energies haven't been checked against measurements. HSE06's value rests on elemental Ta, and a hybrid is poorly suited to a metal with partly filled d bands.", "r²SCAN": {"program": "VASP, shifted towards our DFT code", "charge": 1, "energy_eV": 3.71}, "HSE06": {"program": "our DFT code", "charge": 1, "energy_eV": 3.63, "by_charge_with_fermi_level_at_valence_band_top_eV": {"+2": 1.79, "+1": 2.7, "0": 4.03}}, "rev-vdW-DF2": {"program": "VASP, shifted towards our DFT code", "charge": 1, "energy_eV": 3.8}, "agreement": {"on_the_sign": "they agree", "spread_eV": 0.17, "spread_as_percent_of_the_mean_size": 5}}, "explaining_quantities": {"about": "These are for the first supercell, and the charges that came out stable, except those whose energy is only an estimate. Each functional relaxes from the last one's structure, and stops once it's predicted to gain under 8 meV more (16 in r²SCAN, after its first step), so distances may be a few hundredths of an Å off its own minimum, or still the last one's. One k-point can split bonds that should be equal, by as much as 6% for a soft centre in a narrow gap, and so a splitting of that size doesn't show a real distortion. A guest's move off its site may be false too. Orbitals are Kohn–Sham ones at the supercell's one k-point, which misses the band edges, and count from that functional's own valence-band top with no correction for the cell's charge, so they aren't transition levels. The nearest atoms needn't all be bonded.", "host_band_edges_on_r²SCAN's_structure_with_the_mean_potentials_aligned": {"r²SCAN": {"valence_band_top_eV": 0.0, "conduction_band_bottom_eV": 1.45}, "HSE06": {"valence_band_top_eV": -0.2, "conduction_band_bottom_eV": 1.65}}, "host_static_permittivity_in_r²SCAN_principal_values": [11.8, 11.8, 11.8], "r²SCAN": {"moments_and_shares": "within VASP's atomic spheres", "by_charge": {"+2": {"nearest_atoms_Å": {"Ga": [2.64, 2.64], "Al": [2.7, 2.7], "As": [2.82, 2.83, 2.83, 2.83, 2.84, 2.87]}, "largest_move_of_a_host_atom_Å": 0.23, "the_cell's_moment_μB": 3, "moment_on_the_guest_μB": 1.47, "highest_filled_orbital": {"eV": 0.21, "percent_on_the_guest": 52}, "lowest_empty_orbital": {"eV": 1.17, "percent_on_the_guest": 50}}, "+1": {"nearest_atoms_Å": {"Ga": [2.56, 2.59], "Al": [2.71, 2.71], "As": [2.81, 2.83, 2.85, 2.85, 2.86, 2.94]}, "largest_move_of_a_host_atom_Å": 0.22, "the_cell's_moment_μB": 2, "moment_on_the_guest_μB": 1.0, "highest_filled_orbital": {"eV": 0.82, "percent_on_the_guest": 48}, "lowest_empty_orbital": {"eV": 1.35, "percent_on_the_guest": 45}}, "0": {"nearest_atoms_Å": {"Ga": [2.52, 2.53], "Al": [2.73, 2.73], "As": [2.84, 2.84, 2.85, 2.88, 2.88, 2.88]}, "largest_move_of_a_host_atom_Å": 0.22, "the_cell's_moment_μB": 1, "moment_on_the_guest_μB": 0.55, "highest_filled_orbital": {"eV": 1.06, "percent_on_the_guest": 47}, "lowest_empty_orbital": {"eV": 1.67, "percent_on_the_guest": 57}}, "-1": {"nearest_atoms_Å": {"Ga": [2.51, 2.52], "Al": [2.66, 2.66], "As": [2.86, 2.87, 2.87, 2.88, 2.88, 2.9]}, "largest_move_of_a_host_atom_Å": 0.15, "the_cell's_moment_μB": 0, "highest_filled_orbital": {"eV": 1.32, "percent_on_the_guest": 60}, "lowest_empty_orbital": {"eV": 2.17, "percent_on_the_guest": 13}}}}, "HSE06": {"moments_and_shares": "Hirshfeld's and Voronoi's, in our DFT code", "by_charge": {"+2": {"nearest_atoms_Å": {"Ga": [2.66, 2.67], "Al": [2.72, 2.71], "As": [2.8, 2.81, 2.81, 2.81, 2.81, 2.84]}, "largest_move_of_a_host_atom_Å": 0.25, "the_cell's_moment_μB": 3, "moment_on_the_guest_μB": 1.7, "highest_filled_orbital": {"eV": 0.21, "percent_on_the_guest": 36}, "lowest_empty_orbital": {"eV": 1.64, "percent_on_the_guest": 29}}, "+1": {"nearest_atoms_Å": {"Ga": [2.58, 2.61], "Al": [2.73, 2.73], "As": [2.78, 2.81, 2.83, 2.83, 2.84, 2.92]}, "largest_move_of_a_host_atom_Å": 0.24, "the_cell's_moment_μB": 2, "moment_on_the_guest_μB": 1.16, "highest_filled_orbital": {"eV": 0.89, "percent_on_the_guest": 32}, "lowest_empty_orbital": {"eV": 1.79, "percent_on_the_guest": 26}}, "0": {"nearest_atoms_Å": {"Ga": [2.54, 2.54], "Al": [2.74, 2.74], "As": [2.82, 2.83, 2.84, 2.86, 2.87, 2.87]}, "largest_move_of_a_host_atom_Å": 0.23, "the_cell's_moment_μB": 1, "moment_on_the_guest_μB": 0.64, "highest_filled_orbital": {"eV": 1.12, "percent_on_the_guest": 31}, "lowest_empty_orbital": {"eV": 2.12, "percent_on_the_guest": 31}}}}, "DD-RSH-CAM": {"moments_and_shares": "Hirshfeld's and Voronoi's, in our DFT code", "by_charge": {"+2": {"nearest_atoms_Å": {"Ga": [2.68, 2.68], "Al": [2.71, 2.71], "As": [2.79, 2.8, 2.81, 2.81, 2.81, 2.83]}, "largest_move_of_a_host_atom_Å": 0.26, "the_cell's_moment_μB": 3, "moment_on_the_guest_μB": 1.72, "highest_filled_orbital": {"eV": 0.16, "percent_on_the_guest": 36}, "lowest_empty_orbital": {"eV": 1.74, "percent_on_the_guest": 29}}, "+1": {"nearest_atoms_Å": {"Ga": [2.6, 2.63], "Al": [2.72, 2.73], "As": [2.78, 2.8, 2.81, 2.82, 2.83, 2.91]}, "largest_move_of_a_host_atom_Å": 0.24, "the_cell's_moment_μB": 2, "moment_on_the_guest_μB": 1.18, "highest_filled_orbital": {"eV": 0.91, "percent_on_the_guest": 32}, "lowest_empty_orbital": {"eV": 1.9, "percent_on_the_guest": 25}}, "0": {"nearest_atoms_Å": {"Ga": [2.56, 2.56], "Al": [2.73, 2.73], "As": [2.81, 2.82, 2.83, 2.85, 2.86, 2.87]}, "largest_move_of_a_host_atom_Å": 0.23, "the_cell's_moment_μB": 1, "moment_on_the_guest_μB": 0.65, "highest_filled_orbital": {"eV": 1.13, "percent_on_the_guest": 32}, "lowest_empty_orbital": {"eV": 2.19, "percent_on_the_guest": 30}}, "-1": {"nearest_atoms_Å": {"Ga": [2.55, 2.55], "Al": [2.66, 2.66], "As": [2.84, 2.85, 2.85, 2.86, 2.86, 2.87]}, "largest_move_of_a_host_atom_Å": 0.16, "the_cell's_moment_μB": 0, "highest_filled_orbital": {"eV": 1.32, "percent_on_the_guest": 37}, "lowest_empty_orbital": {"eV": 2.6, "percent_on_the_guest": 6}}}}}, "structure": {"host": {"relaxed_in": "r²SCAN", "relaxed_by": "our DFT code", "cell": {"a": 4.014, "c": 5.669}, "sites": [["Ga", "1a", 0, 0, 0], ["Al", "1c", 0.5, 0.5, 0.5], ["As", "2g", 0, 0.5, 0.2507]], "starting_structure": "an ordered model of a disordered alloy, made by putting other elements into a structure from the Materials Project or the Crystallography Open Database and relaxing it with the learned potential PET-OMat"}, "defect_in_r²SCAN": {"supercell_vectors_Å": [[-4.014, -8.028, -5.669], [4.014, -8.028, 5.669], [-8.028, 4.014, 5.669]], "the_16_nearest_atoms_from_the_guest_by_charge_Å": {"+2": [["Ga", 2.17, -0.02, -1.5], ["Ga", -2.19, 0.0, -1.49], ["Al", 0.02, 2.17, 1.61], ["Al", 0.0, -2.16, 1.62], ["As", -1.97, 2.02, 0.09], ["As", -2.0, -2.0, 0.11], ["As", -0.02, -0.01, -2.83], ["As", 2.0, 2.01, 0.06], ["As", 1.98, -2.03, 0.07], ["As", 0.0, 0.01, 2.87], ["Ga", -1.96, -4.01, -1.33], ["Al", -0.01, -2.05, -4.2], ["Al", -0.01, 2.04, -4.21], ["Ga", -1.97, 4.02, -1.36], ["Ga", 1.98, 4.03, -1.39], ["Al", -4.02, 1.96, 1.47]], "+1": [["Ga", -2.08, -0.05, -1.49], ["Ga", 2.09, 0.02, -1.53], ["Al", 0.06, 2.17, 1.61], ["Al", 0.0, -2.17, 1.63], ["As", -1.94, 2.02, 0.14], ["As", 1.97, -2.03, 0.1], ["As", 0.03, 0.01, 2.85], ["As", -1.99, -2.03, 0.18], ["As", 2.0, 2.04, 0.09], ["As", -0.01, 0.0, -2.94], ["Ga", -1.95, -3.99, -1.3], ["Ga", -1.94, 3.99, -1.33], ["Ga", 1.98, -4.02, -1.36], ["Ga", 2.0, 4.01, -1.39], ["Al", -3.99, 1.97, 1.49], ["Al", 0.0, -2.06, -4.22]], "0": [["Ga", -2.11, -0.04, -1.39], ["Ga", 2.09, 0.02, -1.44], ["Al", 0.04, 2.2, 1.61], ["Al", -0.01, -2.19, 1.62], ["As", -1.95, 2.06, 0.19], ["As", 0.03, 0.01, 2.84], ["As", 1.94, -2.08, 0.15], ["As", 1.97, 2.09, 0.14], ["As", -0.04, 0.0, -2.88], ["As", -1.99, -2.07, 0.22], ["Al", -0.02, -2.04, -4.16], ["Ga", -1.96, -4.02, -1.24], ["Ga", -1.95, 4.01, -1.26], ["Al", 0.0, 2.03, -4.18], ["Ga", 1.96, -4.03, -1.32], ["Ga", 1.97, 4.03, -1.34]], "-1": [["Ga", -2.09, -0.01, -1.39], ["Ga", 2.09, 0.0, -1.41], ["Al", 0.01, 2.13, 1.6], ["Al", -0.03, -2.11, 1.62], ["As", 1.93, -2.1, 0.16], ["As", -0.04, -0.01, -2.87], ["As", 1.97, 2.09, 0.12], ["As", -1.97, 2.09, 0.17], ["As", -2.01, -2.06, 0.17], ["As", 0.02, 0.02, 2.9], ["Al", -0.02, 2.02, -4.17], ["Al", -0.01, -2.04, -4.16], ["Ga", -1.96, -4.01, -1.26], ["Ga", -1.98, 4.02, -1.28], ["Ga", 1.97, 4.02, -1.34], ["Ga", 1.98, -4.02, -1.32]]}}}, "notes": {"on all the methods": ["Charges from +5 to −1 were calculated, in a supercell of 48 atoms whose images lie 10.6 Å apart. There, at one mean-value k-point, away from Γ, VASP relaxed 120 defect structures with PBEsol, and then, with r²SCAN, the best at each charge that the defect held. A relaxation stops, often at its first step in the second functional, once it is predicted to gain under 4 meV more in the first or 8 meV in the second (16 after its first step), and that gain is counted. One that runs out of steps may have up to 50 meV left. The size correction (after Kumagai and Oba) uses a static permittivity of 11.8. Of the structures in PBEsol, 72 began from random places, at charges of +4, +3, +2, +1, 0 and −1. Where PBEsol left other forms near the best there, the lowest few were relaxed in r²SCAN too. Last, five in PBEsol began from the best structure of a nearby charge. That stage found no clearly lower state that is counted.", "Only its likeliest places and some random ones were calculated, so a lower one may have been missed.", "A guest that takes a host atom's site, and leaves that atom between the others, can count as this defect too, but the search often misses such forms. The values aren't compared with those of the two as separate defects, which may cost less.", "Only the nearest neighbours are listed, so longer bonds may be left out.", "Every value leaves out spin–orbit coupling, which in r²SCAN narrows the host's gap by 0.10 eV (7%). It is strong in the 5d shell of Ta, so any level or spin that involves that shell is less sure.", "The host was relaxed with its symmetry kept. On a coarser k-mesh that both codes took, VASP's gap with the supercell's PAW files differs from our DFT code's in HSE06 by −0.003 eV (−0.2%), and in DD-RSH-CAM by −0.003 eV (−0.2%).", "DD-RSH-CAM's share of exact exchange comes from the electronic permittivity in r²SCAN, and wasn't made self-consistent. Fitted to the screening in the random-phase approximation on r²SCAN's bands, its inverse range is 1.20 Å⁻¹.", "The search can still miss a lower structure. In 91 settled defects of a random sample, twelve further random starting structures at each charge that they held lowered the least energy at some Fermi level by over 0.1 eV in 11, in r²SCAN's first supercell. The median of those falls was 0.4 eV (17% of the gap), and the largest 1.9 eV. Counting unstable charges too, 27 of 424 states fell by over 0.1 eV. This record's values include no such further random structures.", "To scale any error here, 0.1 eV is 5.4% of this crystal's gap in HSE06. The tests and other runs of ours that the methods' notes cite mostly used earlier builds of the programs."], "on r²SCAN": ["Aligned by the mean electrostatic potential, HSE06's valence-band top lies 0.20 eV below r²SCAN's, and its conduction-band bottom 0.19 eV above r²SCAN's, whose gap is 1.45 eV with the supercell's settings. Unless it is said below, a deep level stays put while those edges move, so its depth changes by that edge's shift.", "With r²SCAN, VASP also relaxed the states that are stable or nearly so in a larger supercell, of 96 atoms whose images lie 13.9 Å apart, and corrected them likewise. That changed their energies by +0.04 eV at +3, +0.06 eV at +2, +0.10 eV at +1, +0.10 eV at 0 and +0.08 eV at −1. In that cell they and the perfect crystal were last relaxed with four k-points in place of one, which by itself changed their energies by up to 0.07 eV. The results include those changes, while the structures and the relaxation that follows a capture are the first cell's. Any other charge takes the change of the nearest one that was repeated. Counting from the valence-band top, the first cell alone gave (+2/+1) at 0.80 eV; (+1/0) at 1.27 eV; (0/−1) at 1.83 eV. A still larger cell might move the formation energy by up to as much again, either way.", "At a charge of +2, with three unpaired electrons and 78% of the atoms' spin on one Ta, it has 2 Ga at 2.64 Å, 2 Al at 2.70 Å and 6 As at 2.82 to 2.87 Å. At a charge of +1, with two unpaired electrons and 79% of the atoms' spin on one Ta, it has 2 Ga at 2.56 to 2.59 Å, 2 Al at 2.71 Å and 6 As at 2.81 to 2.94 Å. At a charge of 0, with one unpaired electron and 80% of the atoms' spin on one Ta, it has 2 Ga at 2.53 Å, 2 Al at 2.73 Å and 6 As at 2.84 to 2.88 Å. At a charge of −1, it has 2 Ga at 2.51 Å, 2 Al at 2.66 Å and 6 As at 2.86 to 2.90 Å.", "At a charge of +5 it or the atoms near it can rearrange, but the best such structure that was found misses being stable by 0.68 eV where it comes nearest: it has 4 As at 2.47 Å.", "These energies put the crystal 4 meV per atom above its competing phases of other formulas, which is within the functional's error, so it is taken as level with them, which narrows the chemical potentials' range or fixes them. From its element at 0 K, whatever else that would form, it costs 0.50 eV less.", "At a charge of +2 the defect can capture an electron from the conduction-band bottom, which frees 0.99 eV. The atoms then move, by 2.3 amu^½ Å in mass-weighted distance, and give 0.16 eV to phonons, so the emission peaks at 0.84 eV. Of that relaxation, 0.03 eV is the correction for the cell's size, mostly for the ions' polarisation beyond it. The motion and its forces are only those within the cell. By the forces that set off that motion, the phonons' mean energy is 26 meV, and so the Huang–Rhys factor is 6.0. That makes the band 0.15 eV wide at half its height in the cold, and 0.22 eV at 300 K. The two states' parabolas cross 1.1 eV up, which is the classical barrier to capture without light. Any error in HSE06's gap passes into these energies. Stiff modes rule the phonons' mean energy, so the Huang–Rhys factor is a lower bound. This isn't the light of a transition within Ta's own d or f shells, which wasn't calculated. In our tests of an earlier version of this method in GaN, emission peaks were 0.15 to 0.9 eV too low, or 4 to 26% of its gap.", "Where Ta has a partly filled d or f shell, its levels are less sure, since r²SCAN misplaces such a shell.", "The size correction reaches 4.3 eV in the first supercell, so the energy at a charge of +5, +4 and +3 is less sure. The level (0/−1) lies inside r²SCAN's own conduction band, and would leave the gap if it moved with that edge to HSE06's. The level (0/−1) lies so near the conduction-band bottom that the charge −1 may not be stable.", "The chemical potentials rest on energies at 0 K in r²SCAN, by our DFT code, of the elements, the host and any competing phases, each relaxed within its symmetry and searched for lower magnetic states in small cells. Those phases were picked from lists of known and predicted crystals by earlier calculations and learned potentials' estimates, so one may have been missed. Unmeasured cells that seem to be only the host with a little of the guest weren't counted."], "on HSE06": ["Our DFT code then relaxed the perfect cell and seven of the defect's structures in HSE06, on the same lattice. The perfect cell's atoms hardly moved. The valence-band top and the gap of 1.85 eV are HSE06's by our DFT code for the crystal's own cell, whose atoms were relaxed likewise, but on a k-mesh and with its symmetry kept. That hardly changed the gap.", "At each structure's end our DFT code searched for a lower electronic state, with the net spin free. The atoms were held in that search, so it can miss a state that is lower only once they have moved. For the states that count it found none more than 0.03 eV lower.", "With r²SCAN, VASP also relaxed the states that are stable or nearly so in a larger supercell, of 96 atoms whose images lie 13.9 Å apart, and corrected them likewise. That changed their energies by +0.04 eV at +3, +0.06 eV at +2, +0.10 eV at +1, +0.10 eV at 0 and +0.08 eV at −1. In that cell they and the perfect crystal were last relaxed with four k-points in place of one, which by itself changed their energies by up to 0.07 eV. HSE06 wasn't run in that cell, and its energies at those charges are given the same changes. Any other charge takes the change of the nearest one that was repeated.", "As the Fermi level rises through the gap, the defect's charge goes from +2 to +1, then 0. (+2/+1) lies 0.91 eV above the valence-band top and 0.94 eV below the conduction-band bottom. (+1/0) lies 1.33 eV above the valence-band top and 0.52 eV below the conduction-band bottom. No negative state was found to be stable in the gap (though the crossing (0/−1) lies only 0.02 eV inside the conduction band).", "Counting from the valence-band top, the study from r²SCAN's energies, in the same gap, has (+2/+1) at 0.85 eV; (+1/0) at 1.27 eV; (0/−1) at 1.81 eV.", "At a charge of +2, with three unpaired electrons and 57% of the atoms' spin on one Ta, it has 2 Ga at 2.67 Å, 2 Al at 2.72 Å and 6 As at 2.80 to 2.84 Å. At a charge of +1, with two unpaired electrons and 57% of the atoms' spin on one Ta, it has 2 Ga at 2.58 to 2.61 Å, 2 Al at 2.73 Å and 6 As at 2.78 to 2.92 Å. At a charge of 0, with one unpaired electron and 63% of the atoms' spin on one Ta, it has 2 Ga at 2.54 Å, 2 Al at 2.74 Å and 6 As at 2.82 to 2.87 Å.", "At a charge of +5 it can rearrange, but the best such structure that was found misses being stable by 0.73 eV where it comes nearest: it has 4 As at 2.48 Å.", "The defect's own relaxation in HSE06 gained 0.00 eV at +5, 0.00 eV at +4, 0.01 eV at +3, 0.01 eV at +2, 0.01 eV at +1, 0.01 eV at 0 and 0.01 eV at −1.", "At a charge of +2 the defect can capture an electron from the conduction-band bottom, which frees 0.94 eV. The atoms then move, by 2.4 amu^½ Å in mass-weighted distance, and give 0.18 eV to phonons, so the emission peaks at 0.76 eV. Of that relaxation, 0.03 eV is the correction for the cell's size, mostly for the ions' polarisation beyond it. The motion and its forces are only those within the cell. By the forces that set off that motion, the phonons' mean energy is 25 meV, and so the Huang–Rhys factor is 7.0. That makes the band 0.16 eV wide at half its height in the cold, and 0.23 eV at 300 K. The two states' parabolas cross 0.82 eV up, which is the classical barrier to capture without light. Any error in HSE06's gap passes into these energies. Stiff modes rule the phonons' mean energy, so the Huang–Rhys factor is a lower bound. This isn't the light of a transition within Ta's own d or f shells, which wasn't calculated. This hybrid's light, as it's calculated here, wasn't checked against measurement.", "Where Ta has a partly filled d or f shell, its levels are less sure, since its starting structures and spins come from semilocal functionals, and a hybrid too can misplace such a shell."], "on DD-RSH-CAM": ["Our DFT code then relaxed the perfect cell and seven of the defect's structures in DD-RSH-CAM, on the same lattice. The perfect cell's atoms moved by up to 0.01 Å, which gained 0.01 eV, and the defect's structures were given the same moves beforehand. The valence-band top and the gap of 2.01 eV are DD-RSH-CAM's by our DFT code for the crystal's own cell, whose atoms were relaxed likewise, but on a k-mesh and with its symmetry kept. That narrowed the gap by 0.01 eV. DD-RSH-CAM's share of exact exchange falls from 100% at short range to 10% at long range, which is the inverse of the crystal's electronic permittivity, and is half way between at 0.4 Å.", "At each structure's end our DFT code searched for a lower electronic state, with the net spin free. The atoms were held in that search, so it can miss a state that is lower only once they have moved. For the states that count it found none more than 0.03 eV lower.", "With r²SCAN, VASP also relaxed the states that are stable or nearly so in a larger supercell, of 96 atoms whose images lie 13.9 Å apart, and corrected them likewise. That changed their energies by +0.04 eV at +3, +0.06 eV at +2, +0.10 eV at +1, +0.10 eV at 0 and +0.08 eV at −1. In that cell they and the perfect crystal were last relaxed with four k-points in place of one, which by itself changed their energies by up to 0.07 eV. DD-RSH-CAM wasn't run in that cell, and its energies at those charges are given the same changes. Any other charge takes the change of the nearest one that was repeated.", "Counting from the valence-band top, the study from r²SCAN's energies, in HSE06's gap of 1.8 eV, has (+2/+1) at 0.85 eV; (+1/0) at 1.27 eV; (0/−1) at 1.81 eV. That puts (+2/+1) 0.99 eV, (+1/0) 0.58 eV and (0/−1) 0.04 eV below HSE06's conduction-band bottom.", "At a charge of +2, with three unpaired electrons and 57% of the atoms' spin on one Ta, it has 2 Ga at 2.68 Å, 2 Al at 2.71 Å and 6 As at 2.79 to 2.83 Å. At a charge of +1, with two unpaired electrons and 59% of the atoms' spin on one Ta, it has 2 Ga at 2.60 to 2.63 Å, 2 Al at 2.73 Å and 6 As at 2.78 to 2.91 Å. At a charge of 0, with one unpaired electron and 63% of the atoms' spin on one Ta, it has 2 Ga at 2.56 Å, 2 Al at 2.73 Å and 6 As at 2.81 to 2.87 Å. At a charge of −1, it has 2 Ga at 2.55 Å, 2 Al at 2.66 Å and 6 As at 2.84 to 2.87 Å.", "At a charge of +5 it can rearrange, but the best such structure that was found misses being stable by 0.74 eV where it comes nearest: it has 4 As at 2.48 Å and 1 Al at 3.02 Å.", "The defect's own relaxation in DD-RSH-CAM gained 0.01 eV at +5, 0.00 eV at +4, 0.02 eV at +3, 0.02 eV at +2, 0.03 eV at +1, 0.02 eV at 0 and 0.02 eV at −1.", "The atoms then move, by 2.3 amu^½ Å in mass-weighted distance, and give 0.17 eV to phonons, so the emission peaks at 0.87 eV. Of that relaxation, 0.03 eV is the correction for the cell's size, mostly for the ions' polarisation beyond it. The motion and its forces are only those within the cell. By the forces that set off that motion, the phonons' mean energy is 26 meV, and so the Huang–Rhys factor is 6.7. That makes the band 0.16 eV wide at half its height in the cold, and 0.23 eV at 300 K. The two states' parabolas cross 1.1 eV up, which is the classical barrier to capture without light. Any error in DD-RSH-CAM's gap passes into these energies. Stiff modes rule the phonons' mean energy, so the Huang–Rhys factor is a lower bound. This isn't the light of a transition within Ta's own d or f shells, which wasn't calculated. This hybrid's light, as it's calculated here, wasn't checked against measurement.", "Where Ta has a partly filled d or f shell, its levels are less sure, since its starting structures and spins come from semilocal functionals, and a hybrid too can misplace such a shell."]}, "run_times": ["HSE06 single point, with a search for lower states, in our DFT code, 2 runs (48 to 49 atoms): 100 to 270 s each on 8 vCPUs (AMD EPYC).", "HSE06 relaxation, with a search for lower states, in our DFT code, 8 runs (48 to 49 atoms): 65 to 2,268 s each on 8 vCPUs (AMD EPYC, Intel Xeon).", "HSE06 band edges of the host in our DFT code (4 atoms): 5 s on 16 vCPUs (AMD EPYC).", "HSE06 relaxation of the host's own cell in our DFT code (4 atoms): 9 s on 8 vCPUs (AMD EPYC).", "HSE06 band edges of the host in our DFT code (4 atoms): 15 s on 8 vCPUs (Intel Xeon).", "DD-RSH-CAM single point, with a search for lower states, in our DFT code, 2 runs (48 to 49 atoms): 183 to 594 s each on 8 vCPUs (AMD EPYC).", "DD-RSH-CAM relaxation, with a search for lower states, in our DFT code, 8 runs (48 to 49 atoms): 120 to 1,086 s each on 8 vCPUs (AMD EPYC, Intel Xeon).", "DD-RSH-CAM band edges of the host in our DFT code (4 atoms): 6 s on 16 vCPUs (AMD EPYC).", "DD-RSH-CAM relaxation of the host's own cell in our DFT code (4 atoms): 11 s on 8 vCPUs (AMD EPYC).", "DD-RSH-CAM band edges of the host in our DFT code (4 atoms): 22 s on 8 vCPUs (Intel Xeon).", "HSE06 single point of a reference in our DFT code (1 atoms): 13 s on 8 vCPUs (AMD EPYC).", "r²SCAN single point, with a search for lower states, in our DFT code, 5 runs (48 to 49 atoms): 27 to 176 s each on 8 vCPUs (AMD EPYC, Intel Xeon).", "r²SCAN single point of a reference in our DFT code (1 atoms): 4 s on 8 vCPUs (AMD EPYC).", "G₀W₀ of the host in our DFT code (4 atoms): 7 s on 16 vCPUs (AMD EPYC).", "G₀W₀ of a doped supercell in our DFT code (49 atoms): 114 s on 16 vCPUs (Intel Xeon)."]}